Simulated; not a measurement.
{"formula": "MgCu2Zn4", "space_group": "I4/mmm", "property": "relaxed structure and formation energy", "method": {"name": "r²SCAN", "program": "dft", "known_error": "On alloys and other crystals with few anions or none in our tests, it missed measured formation enthalpies by 0.05 eV per atom and volumes by 1.5% on average. Its competing phases and elements may have used any of our builds. Put on one zero, their energies agreed within 0.13 meV per atom in nine of ten, but about one magnetic run in fifty ended in another state."}, "notes": ["A learned potential took the relaxation's first steps, and DFT finished it. No distortion of lower symmetry was looked for, except any that an order of spins or orbitals brings, so the crystal may be unstable against one.", "The hull is built from a list of measured and predicted phases of these elements, in the same method. Most of those were relaxed by a learned potential and then loosely by DFT, which in a few left the potential's cell as it was.", "In our tests the cohesive energies of 22 transition metals missed by 0.4 eV per atom on average, and a compound carries its elements' errors in proportion.", "The states at the Fermi level are averaged over about 0.1 eV.", "The formation energy is relative to hcp Mg, fcc Cu and hcp Zn.", "Our list of phases has no other structure of this formula, so none was compared."], "structure": {"cell": {"a": 6.366, "c": 4.902}, "sites": [["Mg", "2a", 0, 0, 0], ["Cu", "4d", 0, 0.5, 0.25], ["Zn", "8h", 0.3044, 0.3044, 0]], "relaxed_in": "r²SCAN", "before_relaxation": {"source": "a calculated one from the Alexandria database", "space_group": "I4/mmm", "cell": {"a": 6.448, "c": 5.008}, "sites": [["Mg", "2a", 0, 0, 0], ["Cu", "4d", 0, 0.5, 0.25], ["Zn", "8h", 0.303, 0.303, 0]]}}, "values": {"formation_energy_eV_per_atom": -0.074, "energy_above_hull_meV_per_atom": 82, "cohesive_energy_eV_per_atom": 2.27, "band_gap_eV": 0.0, "states_at_fermi_level_per_eV_per_atom": 0.3, "unenhanced_sommerfeld_coefficient_mJ_per_K2_per_mol_of_atoms": 0.7, "density_g_per_cm3": 6.9, "volume_Å3_per_atom": 14.19, "magnetic_order": "none", "dimensions_of_bonding": 3, "is_polar": false, "nearest_neighbours_Å": {"Cu–Cu": 2.45, "Zn–Zn": 2.49, "Mg–Zn": 2.74}, "neighbours": {"Mg": "12 Zn (4 at 2.74 and 8 at 3.02 Å)", "Cu": "2 Cu at 2.45 Å and 8 Zn at 2.61 Å", "Zn": "4 Zn (2 at 2.49 and 2 at 2.64 Å), 4 Cu at 2.61 Å and 3 Mg (1 at 2.74 and 2 at 3.02 Å)"}, "shortest_distances_of_other_pairs_Å": {"Mg–Cu": 3.41}, "lowest_mixture_of_other_formulas": [{"formula": "Cu5Zn8", "space_group": "I-43m", "share_of_atoms": 0.476, "formation_energy_eV_per_atom": -0.126, "structure_is_from": "the Materials Project"}, {"formula": "Mg2CuZn3", "space_group": "R-3m", "share_of_atoms": 0.429, "formation_energy_eV_per_atom": -0.198, "structure_is_from": "Alexandria"}, {"formula": "Cu17Zn35", "space_group": "P1", "share_of_atoms": 0.095, "formation_energy_eV_per_atom": -0.115, "structure_is_from": "the Materials Project"}], "energy_above_that_mixture_meV_per_atom": 82}, "notes_on_the_results": {"notes": ["No lower state came from starting with parallel spins."]}, "run_times": {"relaxation_and_ground_state": ["The learned potential PET-MAD, first guess at the structure, which DFT may not use (7 atoms): 10 s on 4 vCPUs (AMD EPYC).", "r²SCAN single point, 5 runs (7 atoms): from 5 s (7×7×7 k-mesh, light settings) to 9 s (7×7×7 k-mesh, spin-polarised, light settings) on 4 vCPUs (AMD EPYC), summing to 38 s.", "r²SCAN relaxation (7 atoms, 360 k-points, 4 steps): 10 s on 4 vCPUs (AMD EPYC).", "r²SCAN single point with band energies (7 atoms, 8×8×8 k-mesh, bands at 195 k-points): 18 s on 4 vCPUs (AMD EPYC).", "Together these used 5.1 vCPU-minutes."]}}